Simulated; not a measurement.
{"material": "amorphous Si₆₉N₁₈C₁₃ at 2.655 g/cm³", "family": "covalent amorphous films", "design": {"base": "Si", "second": "C", "second_percent": 13, "third": "N", "third_percent": 18, "fourth": null, "fourth_percent": 0, "packing": 104}, "nominal_atomic_percent": {"C": 13.0, "N": 18.0, "Si": 69.0}, "method": "One cell of this glass, which learned potentials quenched from the melt and DFT then relaxed. One cell's values scatter about the glass's. Springs hindered gas molecules from forming while it was hot, and where there is Si they also hinder any O from bonding to C or H. The density is an input. So fast a quench leaves far more dangling bonds than a real film has, and the composition may really crystallise or unmix. VASP then calculated the cells in r²SCAN+rVV10 at one k-point, without spin. A cell counts as relaxed if no force is over 0.15 eV/Å. A learned potential proposes how the ions follow a strain or a field, and directions in which it slides are pinned. That can leave one cell's modulus a fifth too high. The moduli are Voigt's averages, an upper bound. Neighbours are counted within 0.4 Å of the sum of their covalent radii but not across four-membered rings, and their means are over the atoms other than hydrogen. The mean bond length averages each kind of bond's median, and leaves out bonds to hydrogen. The formation energy is from the elements' crystals and molecules, whose runs had their own cutoff and k-meshes, with no correction. The electrons' responses are plain r²SCAN's. The spectrum is of independent electrons on a finer mesh, with the empty bands raised by HSE06's shift. The index is at 633 nm, from ε∞ in a finite field, with that spectrum's dispersion. A defect's absorption can pull a cell's index below √ε∞.", "check_against_measurements": {"summary": "Against measurements on deposited films, at their measured densities, this method's mean error, and its root-mean-square error in a change, were: Young's modulus 15% high and 31% (9 cases, and 4 with no value); index 31% high and 76% (10 cases, and 7 with no value); dielectric constant κ 4% low and 23% (13 cases, and 1 with no value). Over amorphous materials of all sorts, they were 1% high and 2% for 50 bond lengths, and 1% high and 13% for 53 coordination numbers. The index did no better than predicting no change. No formation energy or thermal conductivity was compared.", "properties": {"Young's modulus": {"bar": "missed, with an error in a change of 31%, against a bar of 22% and 143% for predicting no change", "least_change_taken_as_resolved": "37%"}, "dielectric constant κ": {"bar": "missed, with an error in a change of 23%, against a bar of 15% and 40% for predicting no change", "least_change_taken_as_resolved": "27%"}, "mean bond length": {"bar": "missed, with an error in a change of 2.7% among films, against a bar of 2% and 22% for predicting no change", "least_change_taken_as_resolved": "4%"}, "mean coordination number": {"bar": "missed, with an error in a change of 13% (15% among films), against a bar of 10% and 69% for predicting no change", "least_change_taken_as_resolved": "17%"}}, "failed": {"refractive index": "an error in a change of 76%, against a bar of 3.5% and 18% for predicting no change"}}, "atoms_in_the_cell": {"C": 13, "N": 18, "Si": 69}, "density_g_per_cm3": 2.655, "youngs_modulus_gpa": 157.086, "mean_coordination": 3.82, "mean_bond_length_angstrom": 2.067, "formation_energy_ev_per_atom": -0.087, "pressure_gpa": 0.501, "bulk_modulus_gpa": 111.202, "shear_modulus_gpa": 62.111, "hse06_gap_between_levels_at_gamma_ev": 0.536, "failures": ["It gave no response to a field. Its ε∞ was very uneven or far too large, as a level in the gap can make it, and is left out."], "structure_from_the_learned_potential": {"cubic_cell_side_angstrom": 11.364, "positions_angstrom": {"C": [[4.284, 0.882, 0.874], [8.835, 2.259, 1.758], [7.599, 9.948, 9.848], [9.32, 10.581, 1.026], [9.648, 7.935, 8.991], [8.089, 7.626, 0.4], [0.961, 10.876, 0.738], [5.153, 3.163, 11.236], [5.713, 1.228, 8.59], [0.603, 2.028, 2.162], [3.903, 5.07, 6.075], [1.528, 3.15, 6.025], [3.251, 3.198, 8.711]], "N": [[10.283, 3.317, 7.09], [2.967, 3.481, 1.748], [0.7, 1.532, 8.48], [9.436, 1.102, 8.402], [10.544, 1.51, 10.975], [7.956, 0.957, 6.157], [2.03, 2.019, 10.909], [7.365, 1.148, 11.124], [5.595, 4.641, 8.936], [10.888, 0.715, 6.004], [5.64, 2.565, 6.083], [9.378, 10.022, 7.339], [0.052, 8.314, 11.227], [10.653, 10.489, 9.775], [11.175, 5.739, 5.946], [7.635, 3.123, 8.035], [8.36, 5.382, 9.597], [5.075, 10.662, 2.954]], "Si": [[7.225, 4.757, 8.44], [0.338, 5.234, 10.303], [2.109, 9.784, 1.482], [9.539, 8.67, 3.846], [2.388, 4.853, 9.181], [10.158, 3.905, 4.012], [11.316, 7.501, 9.68], [7.862, 9.512, 0.415], [7.518, 5.579, 6.366], [9.722, 5.38, 2.263], [3.298, 9.604, 7.731], [1.687, 0.964, 3.344], [4.479, 5.958, 9.312], [6.075, 4.376, 3.189], [0.717, 1.293, 0.486], [3.615, 11.317, 2.326], [1.618, 7.904, 7.951], [9.586, 4.194, 10.161], [4.294, 8.931, 9.738], [0.119, 11.12, 4.62], [3.6, 6.607, 7.234], [3.475, 2.477, 0.465], [10.774, 0.794, 9.416], [2.708, 2.377, 4.766], [9.258, 2.814, 8.376], [4.028, 8.447, 5.835], [4.434, 1.254, 5.802], [2.769, 3.994, 7.093], [6.551, 0.156, 9.939], [8.609, 3.888, 0.869], [6.014, 1.727, 0.788], [6.804, 1.893, 7.167], [2.272, 1.743, 9.186], [8.989, 1.001, 0.437], [8.484, 7.293, 2.228], [0.854, 4.634, 4.98], [1.341, 3.721, 2.314], [7.659, 0.627, 4.413], [5.615, 4.263, 5.609], [9.433, 10.872, 3.033], [0.09, 7.438, 6.222], [5.731, 9.693, 1.607], [6.558, 8.462, 9.161], [7.227, 2.28, 2.771], [10.24, 1.899, 2.899], [4.601, 7.695, 1.891], [3.768, 3.893, 3.238], [9.442, 8.286, 7.062], [3.575, 7.213, 11.154], [6.359, 6.817, 3.215], [7.19, 7.823, 6.872], [0.209, 2.141, 6.857], [2.91, 5.665, 4.497], [9.395, 0.287, 6.857], [5.683, 10.835, 4.549], [5.025, 3.031, 9.36], [6.175, 8.552, 4.98], [9.78, 4.68, 6.105], [0.46, 5.588, 1.273], [10.939, 9.989, 0.059], [0.499, 8.732, 4.33], [3.967, 0.493, 8.001], [2.771, 7.969, 3.891], [9.291, 9.75, 9.053], [4.719, 10.774, 11.147], [6.299, 6.882, 0.31], [1.411, 7.673, 0.768], [6.264, 4.512, 0.683], [8.353, 7.066, 9.973]]}}, "structure_relaxed_by_dft": {"cubic_cell_side_angstrom": 11.364, "positions_angstrom": {"C": [[4.293, 0.882, 0.87], [8.84, 2.297, 1.744], [7.593, 9.938, 9.864], [9.309, 10.614, 1.064], [9.643, 7.936, 8.991], [8.12, 7.617, 0.423], [0.991, 10.848, 0.771], [5.184, 3.158, 11.222], [5.726, 1.205, 8.572], [0.622, 2.025, 2.164], [3.884, 5.068, 6.064], [1.545, 3.111, 5.998], [3.254, 3.178, 8.723]], "N": [[10.277, 3.293, 7.097], [2.976, 3.536, 1.656], [0.706, 1.494, 8.455], [9.438, 1.097, 8.41], [10.569, 1.518, 10.974], [7.974, 0.986, 6.147], [2.044, 1.98, 10.884], [7.385, 1.158, 11.104], [5.572, 4.623, 8.917], [10.876, 0.7, 5.968], [5.642, 2.572, 6.1], [9.391, 10.03, 7.36], [0.031, 8.308, 11.246], [10.636, 10.492, 9.825], [11.168, 5.731, 6.034], [7.638, 3.12, 8.06], [8.348, 5.373, 9.575], [5.095, 10.66, 2.942]], "Si": [[7.202, 4.758, 8.416], [0.314, 5.25, 10.296], [2.159, 9.717, 1.475], [9.544, 8.72, 3.934], [2.34, 4.815, 9.157], [10.184, 3.939, 4.029], [11.325, 7.539, 9.673], [7.86, 9.518, 0.433], [7.497, 5.583, 6.338], [9.693, 5.399, 2.301], [3.274, 9.605, 7.728], [1.696, 0.923, 3.327], [4.431, 5.91, 9.32], [6.052, 4.419, 3.236], [0.745, 1.268, 0.48], [3.629, 11.28, 2.299], [1.63, 7.893, 7.979], [9.574, 4.201, 10.168], [4.263, 8.95, 9.743], [0.122, 11.064, 4.624], [3.644, 6.627, 7.221], [3.5, 2.466, 0.418], [10.783, 0.781, 9.415], [2.746, 2.339, 4.738], [9.263, 2.807, 8.392], [4.005, 8.438, 5.84], [4.466, 1.24, 5.792], [2.75, 3.981, 7.103], [6.562, 0.156, 9.929], [8.586, 3.928, 0.868], [6.035, 1.733, 0.776], [6.809, 1.897, 7.174], [2.29, 1.702, 9.157], [8.998, 1.028, 0.425], [8.488, 7.345, 2.264], [0.831, 4.648, 5.054], [1.348, 3.719, 2.164], [7.64, 0.684, 4.403], [5.597, 4.26, 5.604], [9.439, 10.953, 3.03], [0.067, 7.439, 6.302], [5.726, 9.671, 1.59], [6.546, 8.424, 9.199], [7.227, 2.327, 2.773], [10.251, 1.954, 2.881], [4.627, 7.65, 1.841], [3.752, 3.89, 3.187], [9.429, 8.287, 7.069], [3.535, 7.211, 11.153], [6.368, 6.876, 3.28], [7.202, 7.823, 6.886], [0.211, 2.12, 6.839], [2.862, 5.648, 4.467], [9.39, 0.283, 6.862], [5.717, 10.853, 4.537], [5.031, 3.0, 9.343], [6.152, 8.596, 5.029], [9.761, 4.675, 6.137], [0.408, 5.604, 1.278], [10.932, 9.984, 0.109], [0.485, 8.711, 4.402], [3.972, 0.472, 7.982], [2.757, 7.989, 3.853], [9.287, 9.746, 9.075], [4.751, 10.774, 11.141], [6.313, 6.909, 0.214], [1.404, 7.636, 0.744], [6.236, 4.556, 0.689], [8.388, 7.053, 9.986]]}}, "run_times": ["melt and quenches on learned NEPs in LAMMPS, and an anneal on PET-MAD-S 1.6, 6 runs (100 atoms): 2,924 to 5,000 s each on 4 vCPUs (AMD EPYC).", "r²SCAN+rVV10 relaxation in VASP, 6 runs (100 atoms): 364 to 994 s each on 16 vCPUs (AMD EPYC, Intel Xeon).", "r²SCAN response to a field in VASP, with no result, 2 runs: 68 to 94 s each on 16 vCPUs (AMD EPYC).", "r²SCAN+rVV10 elastic constants in VASP, 5 runs (100 atoms): 770 to 1,219 s each on 16 vCPUs (AMD EPYC, Intel Xeon).", "HSE06 levels in VASP, 4 runs (100 atoms): 116 to 158 s each on 16 vCPUs (AMD EPYC).", "r²SCAN optical spectrum in VASP, 4 runs (100 atoms): 286 to 702 s each on 16 vCPUs (AMD EPYC, Intel Xeon).", "r²SCAN response to a field in VASP, 2 runs (100 atoms): 1,793 to 1,983 s each on 16 vCPUs (AMD EPYC).", "r²SCAN+rVV10 force constants in VASP, 2 runs (100 atoms): 514 to 782 s each on 16 vCPUs (AMD EPYC, Intel Xeon).", "r²SCAN+rVV10 elastic constants in VASP, with no result: 357 s on 16 vCPUs (AMD EPYC)."]}